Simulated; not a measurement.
{"formula": "Cr3GeC", "space_group": "Cmcm", "property": "magnetic moments under pressure", "method": {"name": "r²SCAN, from cells of slightly less and more volume with the shape and atoms relaxed, at 0 K", "program": "dft", "known_error": "In our tests of r²SCAN on three strongly magnetic metals, the net moment's fall with pressure was within 12% of the measured one in two of them, but three times too small in YFe₂, and in 29 crystals whose d ln m/d ln V was 1 or more, another meta-GGA found no magnetic order in half, and typically differed by a factor of two in the rest."}, "notes": ["r²SCAN can give V, Cr or Mn moments that are too large, or that the real metal lacks, and may then make it far too soft. In one test, on ten metals in which a third or more of the atoms were of those elements and had at least 1 μB, three bulk moduli were 24 to 43% below the measured ones, and the rest within 18%.", "The remaining notes are on the crystal's structure and ground state.", "r²SCAN can give a metal moments that are too large, or that the real one lacks, and can choose the wrong order."], "structure": {"cell": {"a": 2.879, "b": 10.41, "c": 7.877}, "sites": [["Cr", "4c", 0, 0.0318, 0.25], ["Cr", "8f", 0, 0.3734, 0.0465], ["Ge", "4c", 0, 0.739, 0.25], ["C", "4a", 0, 0, 0]], "relaxed_in": "r²SCAN", "starting_structure": "a calculated one from the Materials Project"}, "values": {"log_moment_slope_with_log_volume": 1.79, "hydrostatic_bulk_modulus_GPa": 140}, "ground_state": {"method": "r²SCAN", "program": "dft", "energy_above_hull_meV_per_atom": 0, "magnetic_order": "antiferromagnetic"}, "notes_on_the_results": {"notes": ["With 2% less and more volume (steps of 0.02 in ln V), and the shape and atoms relaxed, in the same magnetic order, the pressure changes by +2.94 and −2.65 GPa, which is a bulk modulus of 140 GPa. Each 1% of volume changes a by 0.34%, b by 0.39% and c by 0.27%.", "The integral of the spin density's size, which is 1.41 μB per atom, changes by −3.63% when squeezed and by +3.55% when stretched, so d ln m/d ln V is 1.79."]}, "run_times": {"this_property": ["r²SCAN relaxation in a fixed cell, 8 runs (20 atoms, 390 k-points, spin-polarised): from 49 s (2 steps) to 82 s (4 steps) on 16 vCPUs (AMD EPYC), summing to 8.3 min."]}}